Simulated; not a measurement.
{"formula": "TlInAt2", "space_group": "R-3m", "property": "electric field gradients and quadrupole couplings", "method": {"name": "r²SCAN+rVV10", "program": "dft", "known_error": "In our tests on 74 crystals, 83 quadrupole couplings of various elements lay typically 10% from the measured ones, and within 25% four times in five, though small ones can be far off."}, "notes": ["The gradients are for atoms at rest. Vzz is the tensor's principal value of largest size. A coupling is the size of eQVzz/h, for the isotope's tabulated quadrupole moment Q (Stone, IAEA, INDC(NDS)-0833, 2021).", "Spin–orbit coupling is left out, which can move the gradients at and beside Tl, In and At. In our tests it moved some heavy elements' by next to nothing, and Bi's in Bi₂Se₃ by over half.", "We haven't compared a gradient at Tl and At with measurement, so the known error doesn't cover it.", "The remaining notes are on the crystal's structure and ground state.", "Nearly all the compounds of At from which the hull is built are copies of like elements' compounds, so a missing competing phase is likelier than usual.", "Spin–orbit coupling, left out unless a result names it, is strong in At. In our r²SCAN tests it raised four astatides' formation energies by 0.2 eV per At atom, lowered KAtF₄'s by as much, and narrowed the astatides' gaps by up to 0.9 eV.", "The ground state's two gaps alone don't show whether spin–orbit coupling has inverted the bands.", "The gap in r²SCAN+rVV10 is typically 20 to 30% too narrow, by our tests.", "With spin–orbit coupling a gap in r²SCAN+rVV10 is usually too narrow, unless the bands are inverted, so it needn't be nearer the real one than the gap without."], "structure": {"cell": {"a": 4.963, "c": 24.298}, "sites": [["Tl", "3a", 0, 0, 0], ["In", "3b", 0, 0, 0.5], ["At", "6c", 0, 0, 0.2489]], "relaxed_in": "r²SCAN+rVV10", "starting_structure": "a guess, made by putting other elements into another crystal's structure, with its cell estimated from like compounds, by learned potentials and a fit to DFT's volumes"}, "values": {"sites": {"Tl": {"Vzz_1e21_V_per_m2": -0.26, "asymmetry": 0.0}, "In": {"Vzz_1e21_V_per_m2": 0.117, "asymmetry": 0.0, "Vzz_axis": "along c", "isotope": "115In", "quadrupole_coupling_size_MHz": 2.19, "highest_NQR_line_MHz": 0.365}, "At": {"Vzz_1e21_V_per_m2": -0.115, "asymmetry": 0.0}}}, "ground_state": {"method": "r²SCAN+rVV10", "program": "dft", "energy_above_hull_meV_per_atom": 35, "magnetic_order": "none"}, "notes_on_the_results": {"notes": ["By Löwdin's projections, In's p orbital along the axis of Vzz holds 0.35 electrons, and the two across it 0.35 each on average. These counts move charge from anions to cations, so they compare only between sites with like neighbours, and to about 0.03 electron. In our tests an imbalance of under 0.2 electron followed the gradient poorly."]}, "run_times": {"this_property": ["r²SCAN+rVV10 single point with electric field gradients (4 atoms, 256 k-points): 19 s on 4 vCPUs (Intel Xeon).", "r²SCAN+rVV10 single point (4 atoms, 256 k-points): 23 s on 4 vCPUs (Intel Xeon).", "Together these used 2.8 vCPU-minutes."]}}